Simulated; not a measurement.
{"formula": "CaPdPtIn2", "space_group": "P4/nmm", "property": "orbital make-up of the electronic states", "method": {"name": "r²SCAN, with Löwdin's projections of the states", "program": "our DFT code", "known_error": "In our tests on 61 crystals, our DFT code and VASP agreed within 0.05 eV on a centre and 1 point on a share nine times in ten, but another choice of orbitals often changes a share by 10 to 60% of itself, and typically moves a centre by 0.1 eV, or by 0.3 for an early metal's d and 0.7 for a metal's p."}, "notes": ["Our DFT code projects the states on free atoms' orbitals, made orthogonal by Löwdin's method, and our own script averages over energy, so counts and shares are approximate.", "A shell's centre is the mean energy of the middle 80% of its filled states, over all its element's atoms, and its marks are the means around their 10% and 90% points. Its count includes its share of the bonds, so a formally empty shell has one too.", "Energies are from the Fermi level, and states are counted down to −12 eV, or −17 for In 5s and In 5p. A shell may have gaps between its marks, so its centre is a mean and needn't be a level. Weight in a distant band can pull a mark far out, and the centre too.", "Densities of states are of both spins, and are converged to about 5%, except beside narrow peaks and in dips. Those at the Fermi level are averaged over about 0.1 eV, so beside a steep edge they take in its tail.", "The rest of the states lies in shells that aren't named, such as most elements' outer s, or in no orbital, as between the atoms. Most metals' empty p shells aren't projected on, so their neighbours' counts and shares take in part of that weight.", "The empty d shell of Ca is projected on for the shares, and not for the counts.", "The d shell of Ca is wide enough to take in part of the neighbours' states, so its weight at the Fermi level can be too high.", "These states are calculated without spin–orbit coupling, which would split In 5p and Pt 5d."], "values": {"filled_shells": {"Pd 4d": {"electrons_per_atom": 9.4, "centre_eV": -3.03, "lower_mark_eV": -4.3, "upper_mark_eV": -2.0}, "Pt 5d": {"electrons_per_atom": 9.2, "centre_eV": -3.26, "lower_mark_eV": -4.4, "upper_mark_eV": -2.2}, "In 5s": {"electrons_per_atom": 1.3, "centre_eV": -5.87, "lower_mark_eV": -8.4, "upper_mark_eV": -1.4}, "In 5p": {"electrons_per_atom": 2.2, "centre_eV": -3.05, "lower_mark_eV": -6.5, "upper_mark_eV": -0.5}}, "states_at_the_fermi_level_per_eV_per_atom": 0.46, "mean_states_per_eV_per_atom_in_ranges_from_the_fermi_level": {"−1.5 to 0 eV": 0.37, "−0.3 to 0 eV": 0.38, "0 to 0.3 eV": 0.48, "0 to 1.5 eV": 0.46}, "shares_at_the_fermi_level_percent": {"In 5p": 47, "Ca 3d": 17, "Pt 5d": 13, "Pd 4d": 7, "In 5s": 5, "the rest": 10}, "states_at_the_fermi_level_per_eV_per_atom_of_its_element": {"Ca 3d": 0.39, "Pd 4d": 0.16, "Pt 5d": 0.29, "In 5s": 0.062, "In 5p": 0.54}}, "structure": {"origin_choice": 2, "cell": {"a": 4.302, "c": 11.896}, "sites": [["Ca", "2c", 0.25, 0.25, 0.2626], ["Pd", "2a", 0.75, 0.25, 0], ["Pt", "2c", 0.25, 0.25, 0.6447], ["In", "2b", 0.75, 0.25, 0.5], ["In", "2c", 0.25, 0.25, 0.8673]], "relaxed_in": "r²SCAN", "starting_structure": "a calculated one from the Open Quantum Materials Database"}, "ground_state": {"method": "r²SCAN", "program": "our DFT code", "energy_above_hull_meV_per_atom": 67, "magnetic_order": "none"}, "notes_on_the_results": {"notes": ["Within 1.5 eV of the Fermi level the density of states, per eV and atom and averaged over about 0.1 eV, is highest (0.49) at +0.30 eV. Within 1.5 eV of the Fermi level it is lowest (0.27) at −1.45 eV."]}, "run_times": {"this_property": ["Our DFT code, r²SCAN single point with density of states, 2 runs (10 atoms, 192 k-points, 1,350-point k-mesh for the density of states): 19 to 20 s each on 16 vCPUs (AMD EPYC).", "Of these, the runs added for the analysis of the shells (methods run: r²SCAN) used 5.3 vCPU-minutes.", "Of these, the runs added for the analysis of the Fermi level (methods run: r²SCAN) used 5.1 vCPU-minutes.", "A calculation may also rest on runs that weren't added for it."]}}